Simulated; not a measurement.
{"formula": "MgO", "space_group": "Fm-3m", "property": "lattice thermal conductivity", "of": {"temperature_K": 600}, "method": {"name": "the phonons' Boltzmann equation with three-phonon, four-phonon and isotope scattering, and wave-like tunnelling between branches, on forces from r²SCAN", "program": "The DFT code, phono3py 4.13 and FourPhonon 1.3, with our own scripts for the force constants", "known_error": "In our test of r²SCAN near 300 K on 44 crystals that are bonded in three dimensions, it lay typically 13% above single crystals' measured values and 50% above polycrystals', and one in ten was off by a factor of 2."}, "notes": ["The conductivity is a mean over directions, for the perfect lattice as it is at 0 K, whether or not that survives to this temperature.", "The force constants were fitted to the forces in 72 randomly displaced supercells, with Born charges found by perturbation theory with r²SCAN.", "The strongest bonds set the cubic forces' share, which says little of a loosely held atom.", "The carriers' medians are weighted by the heat that each mode carries, and that of the free path needn't be the product of the other two. These medians follow whichever modes still carry the heat, so more scattering can raise them.", "Branches are counted from the lowest at each wavevector.", "The phonons' mesh has 9,261 wavevectors, and a listed mode's share of the heat is that of all its equivalent wavevectors together. The modes nearest Γ also stand for the longer waves that the mesh misses, so their shares, and those of the lowest frequencies, depend on the mesh. The four-phonon rates are sampled at random, so the lifetime and share of a mode that is scattered mostly that way can be far off.", "Tunnelling between branches is in the conductivity, and is left out of the shares of the heat and of the medians. Tunnelling isn't calculated again for any figure in grains, with one isotope or without four-phonon scattering.", "The grains' walls are taken to scatter every phonon.", "Wavevectors q are in the reciprocal axes of the conventional cell.", "The remaining notes are on the crystal's structure and ground state.", "The gap in r²SCAN is typically 20 to 30% too narrow, by our tests."], "caution": "The crystal's structure or ground state is in some doubt; see the notes after the results.", "values": {"conductivity_W_per_m_K": 26, "isotopically_pure_conductivity_W_per_m_K": 27, "conductivity_in_100_nm_grains_W_per_m_K": 18, "lattice_thermal_diffusivity_mm2_per_s": 6.2, "isochoric_heat_capacity_MJ_per_m3_K": 4.11, "heat_carriers": {"median_free_path_nm": 16, "median_speed_km_per_s": 5.8, "median_lifetime_ps": 2.3, "percent_of_heat_capacity_that_carries_half_the_heat": 2.9}, "frequency_below_which_heat_is_carried_cm-1": {"50%": 232, "90%": 417}, "percent_of_heat_by_frequency_cm-1": {"0 to 50": 9, "50 to 100": 16, "100 to 150": 8, "150 to 200": 9, "200 to 250": 13, "250 to 300": 13, "300 to 350": 12, "350 to 400": 8, "400 to 450": 6, "450 to 500": 4, "over 500": 3}, "percent_of_heat_by_branch": {"1": 16, "2": 40, "3": 31, "4": 3, "5": 7, "6": 2}, "modes_that_carry_the_most_heat": [{"branch": 3, "at": "q = (1/21, 1/21, 1/21)", "equivalent_wavevectors": 8, "frequency_cm-1": 67, "speed_km_per_s": 10, "lifetime_ps": 54, "percent_of_heat": 7.8}, {"branch": 1, "at": "q = (2/21, 0, 0)", "equivalent_wavevectors": 6, "frequency_cm-1": 49, "speed_km_per_s": 6.5, "lifetime_ps": 98, "percent_of_heat": 4.0}, {"branch": 2, "at": "q = (2/21, 0, 0)", "equivalent_wavevectors": 6, "frequency_cm-1": 49, "speed_km_per_s": 6.5, "lifetime_ps": 98, "percent_of_heat": 4.0}, {"branch": 2, "at": "q = (2/21, 2/21, 0)", "equivalent_wavevectors": 12, "frequency_cm-1": 70, "speed_km_per_s": 6.5, "lifetime_ps": 54, "percent_of_heat": 3.7}, {"branch": 2, "at": "q = (1/7, 1/21, 1/21)", "equivalent_wavevectors": 24, "frequency_cm-1": 79, "speed_km_per_s": 6.1, "lifetime_ps": 14, "percent_of_heat": 1.5}, {"branch": 2, "at": "q = (4/21, 2/21, 0)", "equivalent_wavevectors": 24, "frequency_cm-1": 110, "speed_km_per_s": 6.3, "lifetime_ps": 13, "percent_of_heat": 1.3}, {"branch": 3, "at": "q = (2/21, 2/21, 0)", "equivalent_wavevectors": 12, "frequency_cm-1": 106, "speed_km_per_s": 9.7, "lifetime_ps": 6.0, "percent_of_heat": 0.9}, {"branch": 3, "at": "q = (5/21, 1/7, 1/21)", "equivalent_wavevectors": 48, "frequency_cm-1": 213, "speed_km_per_s": 8.7, "lifetime_ps": 2.1, "percent_of_heat": 0.9}], "heat_capacity_weighted_anharmonic_linewidth_percent_of_frequency": 2.0, "cubic_forces_at_classical_thermal_displacements_percent_of_harmonic": 17, "four_phonon_percent_of_heat_carrying_phonons_scattering": 20, "tunnelling_percent_of_conductivity": 1}, "structure": {"cell": {"a": 4.204}, "sites": [["Mg", "4a", 0, 0, 0], ["O", "4b", 0.5, 0.5, 0.5]], "relaxed_in": "r²SCAN", "starting_structure": "a measured one from the Crystallography Open Database"}, "measured": ["The measured thermal conductivity of the lattice is 52 W/(m K), at 300 K (quoted by Rakesh Roshan et al., arXiv:2110.13857, 2021).", "Defects scatter too, so a real sample's value tends to lie below a perfect crystal's."], "ground_state": {"method": "r²SCAN", "program": "dft", "energy_above_hull_meV_per_atom": 0, "magnetic_order": "none"}, "notes_on_the_results": {"notes": ["The conductivity would be 39% higher without four-phonon scattering, and 3% lower in the relaxation-time approximation.", "Our own correction for the longest sound waves, which phono3py's mesh samples poorly, gives 8% of the conductivity.", "A separate calculation of its harmonic spectrum, by frozen waves, found no imaginary mode at its own wavevectors.", "The remaining notes are on the crystal's structure and ground state.", "Learned potentials relaxed some other structures of this formula and put them higher, and DFT didn't calculate them, so one may still be lower."]}, "run_times": {"this_property": ["Drawing of randomly displaced supercells: 1 s on 4 vCPUs (AMD EPYC).", "r²SCAN single point, 76 runs: from 6 s (18 atoms, 18 k-points) to 38 s (30 atoms, 24 k-points) on 4 vCPUs (Intel Xeon), summing to 18 min.", "r²SCAN DFPT permittivity and Born charges with their ground state (2 atoms, 8×8×8 k-mesh, 8×8×8 k-mesh for the field's response in a reduced basis): 8 s on 4 vCPUs (Intel Xeon).", "phono3py and FourPhonon, phonon Boltzmann transport with three-phonon scattering and randomly sampled four-phonon processes, after a fit of force constants to given forces (2 atoms, 9,261 three-phonon q-points): 1.7 min on 16 vCPUs (AMD EPYC).", "Together these used 1.7 vCPU-hours."]}}